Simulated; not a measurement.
{"material": "R-3c AlF₃(01-12) on Fm-3m NbN(100)", "what": "A dielectric film's permittivity, and the inverse capacitance of its ideal interface, calculated in r²SCAN+rVV10", "check_against_measurements": "The interface capacitance from this method failed its check against measurements, so it is only an ideal, abrupt interface's and shouldn't be taken for a real device's. On six measured capacitors it did worse than guessing, being about 60 m²/F too low for two of amorphous Al₂O₃, for which sapphire stood in, and from 7 too low to 9 too high for the others. The permittivities were far better than guessing, but also missed the bars that were set beforehand: the static one through a few crystals with soft modes, and the electronic one narrowly.", "cell": {"method": "Both lattices are from r²SCAN+rVV10 in VASP, and the electrode is strained to fit the film. This is the pair's smallest fit, whose faces needn't be those that would grow. The learned potential PET-MAD, with D3's dispersion, relaxed 32 placings and chose the endings and how the two lie. r²SCAN+rVV10 in our DFT code then relaxed the stack to 0.01 eV/Å, within any symmetry that it nearly had, and with the electrode's last 3 Å held where that potential left it. The DFT runs have no spin. It wasn't searched for unstable modes, and nothing tests whether the two would react.", "film": {"bulk_lattice_lengths_A": [4.795, 4.795, 12.48], "atoms": 112, "thickness_between_outer_atoms_A": 24.1, "plane_at_the_interface_before_relaxing": "2 F"}, "electrode": {"bulk_lattice_lengths_A": [4.404, 4.404, 4.404], "atoms": 50, "thickness_between_outer_atoms_A": 9.3, "plane_at_the_interface_before_relaxing": "5 Nb and 5 N", "strain_in_the_plane": "+1.5% and −2.6%"}, "shortest_distance_across": "2.12 Å, from the electrode's Nb to the film's F"}, "definitions": "The permittivity is along the film's normal. For a film of thickness t, 1/C per area is t/(ε ε₀) plus this one interface's inverse capacitance, and a capacitor's other interface adds its own. t counts from where the film would begin if all its atoms had the density of its middle, and each Å by which that plane is moved into the film adds 11.29/ε m²/F. A negative value only means that the film acts thinner than t. The added oxide thickness is the same quantity in Å of SiO₂. The electrode's imperfect screening is included. A small part of that, the Fermi level's rise within its bands, was worked out from its levels outside the program. Here t counts from 1.53 Å above the electrode's highest atom. Our DFT code's own output counts t from the input's dielectric_boundary, midway between the two sides, and lacks that small part, so it prints another value.", "with_relaxed_ions": {"method": "r²SCAN+rVV10, on 4×4 k-points with 0.15 eV of Gaussian smearing. A charged sheet over the film draws in 3×10¹² electrons per cm², and the values come from a straight line through the potential's change in the film. The ions relax in its field, at 0 K, with the film free along its normal and in shear but clamped in its plane. Constant forces cancel those that the first relaxation left.", "program": "Our DFT code (PAW, 500 eV)", "known_error": "The permittivity was a median of 4% from measurements at room temperature, on 39 crystals, but four of the five measured above 30 came out 18 to 110% too high. The inverse capacitance failed its check, and in trials on about 40 stacks a thicker film, a tighter relaxation or an electrode's finer k-mesh moved it by up to 0.8 m²/F, but for one that then fell into another structure.", "warnings": ["Some of these results are doubtful; see the notes after them."], "errors_from_the_lines_bend_and_any_leak_alone": {"permittivity": 0.02, "inverse_capacitance_m2_per_F": 0.1}, "static_permittivity": 4.87, "inverse_interface_capacitance_m2_per_F": -3.8, "added_oxide_thickness_A": -1.3, "notes_on_the_results": {"warnings": ["Relaxing the ions changes the inverse capacitance by 6 m²/F. So large a step can come from a soft shift of the whole film, which depends on this cell's own bonding."]}}, "with_frozen_ions": {"method": "r²SCAN+rVV10, on 4×4 k-points with 0.15 eV of Gaussian smearing. A charged sheet over the film draws in 3×10¹² electrons per cm², and the values come from a straight line through the potential's change in the film. The ions are frozen.", "program": "Our DFT code (PAW, 500 eV)", "known_error": "The permittivity was 5% too high on average, against 36 measured crystals. This inverse capacitance wasn't compared with measurements. A k-mesh twice as fine moved it by up to 0.3 m²/F on ten electrodes. VASP repeated it within 0.5 on five of the six stacks that had a value in both codes.", "errors_from_the_lines_bend_and_any_leak_alone": {"permittivity": 0.0009, "inverse_capacitance_m2_per_F": 0.03}, "electronic_permittivity": 1.98, "inverse_interface_capacitance_m2_per_F": 2.0, "added_oxide_thickness_A": 0.7}, "bulk_crystal": {"method": "The dielectric response of the film's bulk crystal in r²SCAN+rVV10, along the film's normal, at 0 K and in a fixed cell", "program": "our DFT code", "known_error": "Against measurements, the electronic value was 5% too high on average (41 crystals). The static one was a median of 5% off (43), but up to 60% too high where a mode is soft, and over three times too high in rutile.", "pressure_at_this_lattice_GPa": 0.3, "static_permittivity": 4.84, "electronic_permittivity": 1.98}, "structure": {"about": "As relaxed above. The first 112 atoms are the film's.", "cell_in_the_plane_A": [[4.795, 4.997], [-4.795, 4.997]], "symbols": "F F F Al Al F F F F F F Al Al F F F F F F Al Al F F F F F F Al Al F F F F F F Al Al F F F F F F Al Al F F F F F F Al Al F F F F F F Al Al F F F F F F Al Al F F F F F F Al Al F F F F F F Al Al F F F F F F Al Al F F F F F F Al Al F F F F F F Al Al F F F Nb N Nb N Nb N Nb N Nb N Nb N Nb N Nb N Nb N Nb N Nb N Nb N Nb N Nb N Nb N Nb N Nb N Nb N Nb N Nb N Nb N Nb N Nb N Nb N Nb N", "positions_A": "1.87 3.98 41.10; 3.86 4.97 39.73; -1.33 7.42 39.77; 2.38 3.89 39.52; -0.05 6.37 39.18; 0.98 2.79 39.04; -3.40 5.39 39.03; -0.59 6.30 37.53; 2.83 3.80 37.68; 1.40 2.21 36.24; 0.91 4.73 36.24; -0.04 6.20 35.82; 2.36 3.70 35.93; 3.31 5.17 35.51; -0.99 7.69 35.52; 1.87 3.60 34.17; 0.47 1.10 34.13; 3.80 4.51 32.78; -1.48 7.01 32.77; 2.36 3.50 32.44; -0.04 6.00 32.40; 0.91 2.49 32.07; 1.40 4.98 32.06; -0.53 5.90 30.67; 2.84 3.40 30.70; 1.41 1.81 29.32; 0.91 4.31 29.30; -0.04 5.80 28.94; 2.36 3.30 28.96; 3.31 4.78 28.61; -0.99 7.28 28.60; 1.87 3.19 27.23; -4.33 5.70 27.24; -0.99 9.11 25.88; -1.49 6.61 25.82; 2.36 3.10 25.50; -0.04 5.60 25.46; 0.91 2.09 25.15; 1.41 4.59 25.14; -0.49 5.51 23.72; -1.94 8.03 23.77; -3.39 6.43 22.47; 0.92 3.93 22.35; -0.06 5.39 21.94; 2.36 2.92 22.04; 3.34 4.40 21.67; -1.02 6.90 21.66; 1.84 2.78 20.31; -4.16 5.32 20.41; -0.97 8.79 19.07; -1.61 6.22 18.83; 2.35 2.78 18.60; -4.75 5.21 18.79; 0.86 1.65 18.10; 1.35 4.20 18.26; -1.79 7.98 16.99; -2.93 3.98 41.10; -0.94 4.97 39.73; -1.33 2.42 39.77; -2.41 3.89 39.52; -0.05 1.38 39.18; 0.98 7.78 39.04; 1.40 5.39 39.03; -0.59 1.30 37.53; -1.97 3.80 37.68; 1.40 7.21 36.24; -3.88 4.72 36.24; -0.04 1.20 35.83; -2.43 3.70 35.93; -1.48 5.17 35.51; -0.99 2.69 35.52; -2.92 3.60 34.17; 0.46 6.10 34.12; -0.99 4.51 32.77; -1.48 2.01 32.78; -2.44 3.50 32.44; -0.04 1.00 32.41; 0.91 7.48 32.06; -3.39 4.98 32.06; -0.54 0.90 30.69; -1.95 3.39 30.70; 1.40 6.81 29.30; -3.88 4.31 29.32; -0.04 0.80 28.97; -2.44 3.30 28.96; -1.49 4.78 28.60; -0.99 2.29 28.61; 1.87 8.20 27.23; 0.43 5.69 27.21; -0.99 4.11 25.82; 3.31 6.61 25.88; -2.44 3.09 25.50; -0.04 0.60 25.53; 0.91 7.09 25.14; -3.39 4.58 25.14; 4.24 5.50 23.81; -1.96 2.95 23.77; 1.40 6.40 22.28; 0.90 8.89 22.44; -0.02 0.41 22.12; -2.44 2.89 22.04; -1.53 4.38 21.73; -0.97 1.88 21.69; 1.89 7.88 20.28; 0.26 5.23 20.21; -1.11 3.70 18.69; 3.38 6.17 19.10; 2.32 7.59 18.57; -0.18 5.21 18.23; 0.81 6.72 18.37; -3.53 4.15 18.01; 2.78 7.00 16.97; -0.49 5.32 6.28; -1.45 3.32 6.00; -1.44 3.33 8.20; -0.48 5.32 8.40; -0.56 5.17 10.65; -1.44 3.16 10.40; -1.43 3.51 12.61; -0.45 5.40 12.82; -0.43 5.45 15.14; -1.40 3.40 14.85; -3.36 4.32 6.28; 0.47 7.32 6.00; 0.48 7.32 8.20; -3.36 4.32 8.40; -3.26 4.28 10.67; 0.47 7.32 10.62; 0.42 7.32 13.02; -3.40 4.34 12.84; -3.42 4.18 14.91; 0.53 7.28 15.33; 0.47 2.32 6.28; 4.31 5.32 6.00; 4.31 5.32 8.20; 0.48 2.33 8.40; 0.54 2.34 10.68; 4.35 5.33 10.61; 4.31 5.43 12.98; 0.49 2.45 12.79; 0.46 2.23 14.82; 4.32 5.28 15.26; 2.39 6.32 6.28; 1.43 4.32 6.00; 1.43 4.33 8.20; 2.39 6.32 8.40; 2.36 6.19 10.68; 1.38 4.31 10.39; 1.49 4.50 12.64; 2.41 6.51 12.83; 2.45 6.32 14.94; 1.44 4.36 14.89; -1.44 8.32 6.28; -2.40 6.32 6.00; -2.40 6.32 8.20; -1.44 8.32 8.40; -1.53 8.31 10.70; -2.38 6.31 10.46; -2.39 6.34 12.74; -1.43 8.39 12.82; -1.38 8.26 14.93; -2.39 6.26 15.01"}, "run_times": ["structure search with the learned potential PET-MAD and D3 (162 atoms): 564 s on 16 vCPUs (AMD EPYC).", "r²SCAN+rVV10 relaxation of the stack in our DFT code (162 atoms): 941 s on 32 vCPUs (AMD EPYC).", "r²SCAN+rVV10 gating of the stack with frozen ions in our DFT code (162 atoms): 747 s on 16 vCPUs (AMD EPYC).", "r²SCAN+rVV10 gating of the stack with relaxed ions in our DFT code (162 atoms): 2,734 s on 32 vCPUs (AMD EPYC).", "r²SCAN+rVV10 dielectric response of the bulk crystal in our DFT code (8 atoms): 24 s on 16 vCPUs (AMD EPYC)."]}